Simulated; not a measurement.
{"material": "P6/mmm LaCu₂(10-11) on Fm-3m ScSe(100)", "family": "joints between two conductors", "design": {"substrate": "ScSe", "film": "LaCu2", "fit": 1}, "method": "One abrupt interface between two stoichiometric slabs in vacuum, at 0 K, with the film strained to the substrate. Indices are on the axes of each space group's standard setting. Each crystal was relaxed beforehand in r²SCAN+rVV10 in VASP. The learned potential PET-MAD ranked its faces and endings, and with D3 chose the arrangement, and but for magnetic metals and some other magnets set the film's thinning and inner displacements and each slab's far face, which DFT holds as they are. r²SCAN+rVV10 in our DFT code (PAW, 480 eV, dipole correction) relaxed up to 6 Å on each side of the interface, and the same atoms of each slab alone, for up to three pairs of endings. The values are those of the pair with the highest work of separation less the cost of its two cuts, which is the potential's less what the bare slabs gain in DFT.", "check_against_measurements": {"summary": "The works were compared with published values for 30 pairs. The 6 pairs of solid elements, whose values rest on estimated surface energies, were 0.27 J/m² off (root mean square), but the 24 of a metal on a carbide, nitride or boride, mostly measured as liquid drops and then raised by 28% (the median by which the solid metals' calculated surface energies exceed their liquids' measured surface tensions), were 1.3 J/m² too high on average, and their differences hardly beat predicting none (1.15 against 1.26 J/m²). The work functions of 41 faces, nearly all of elements, were 0.31 eV off, and 0.11 eV too low on average. Works between other compounds, and the distance, are unchecked. About a fifth of the library was added after this comparison: most of its magnets, ordered alloys and semimetals, every crystal of over 24 atoms, and those with Pr, Nd or a noble gas.", "properties": {"work of separation": {"bar": "missed, with an error in a change of 1.18 J/m², against a bar of 0.45 and 1.44 for predicting no change", "least_change_taken_as_resolved": "1.45 J/m²"}, "contact potential": {"bar": "missed, with an error in a change of 0.41 eV, against a bar of 0.30 and 0.82 for predicting no change", "least_change_taken_as_resolved": "0.45 eV"}}}, "warnings": ["Nothing tests how far the two crystals would react in time, or whether this interface could be grown. Other faces, endings or oxygen contents can give very different values."], "substrate": {"formula": "ScSe", "space_group": "Fm-3m", "lattice_lengths_A": [5.454, 5.454, 5.454], "face": "(100)", "cells_in_the_ending": 1, "outer_planes_before_relaxing": "ScSe, ScSe at 2.7 Å", "on_the_relaxed_bare_face": "each element's outermost atom lies at a depth of 0.0 Å for Se and 0.5 Å for Sc", "bare_work_function_eV": 3.04}, "film": {"formula": "LaCu2", "space_group": "P6/mmm", "lattice_lengths_A": [4.283, 4.283, 3.848], "face": "(10-11)", "cells_in_the_ending": 1, "outer_planes_before_relaxing": "Cu, La at 0.4 Å, Cu at 0.9 Å, Cu at 2.7 Å", "on_the_relaxed_bare_face": "each element's outermost atom lies at a depth of 0.0 Å for Cu and 0.3 Å for La", "note": "The lattice lengths are the unstrained crystal's, and the bare levels the strained film's.", "bare_work_function_eV": 3.17}, "fit": "5 cells of LaCu₂(10-11) on 8 of ScSe(100), with [10-1-2] along [010], in 119.0 Å² and 155 atoms; the film is strained by +2.0% and +1.9% in the plane and −2.5% along its normal", "values": {"work_of_separation_J_per_m2": 1.21, "shortest_distance_across_A": 2.53, "contact_potential_eV": 0.13}, "standard_errors": {}, "definitions": {"work_of_separation_J_per_m2": "The energy to part the interface into two relaxed slabs, with the film still strained.", "shortest_distance_across_A": "The shortest distance between an atom of the substrate and one of the film.", "contact_potential_eV": "The film's work function less the substrate's, on the bare faces that join."}, "search": ["the learned potential PET-MAD, with D3's dispersion, relaxed 32 placings, and has a work of separation of 1.23 J/m² for this one", "ScSe ends, before relaxing and in one cell of its face, in ScSe, ScSe at 2.7 Å", "LaCu₂ ends, before relaxing and in one cell of its face, in Cu, La at 0.4 Å, Cu at 0.9 Å, Cu at 2.7 Å"], "other_endings": [], "bonding": "shortest distance across 2.53 Å (Cu–Se, the film's atom first); contacts within 1.17 times their covalent radii and 0.7 Å of both atoms' shortest: Cu–Se 4.2 per nm² at 2.53–2.86 Å, Cu–Sc 9.2 per nm² at 2.71–3.43 Å, La–Se 5.9 per nm² at 3.03–3.72 Å, La–Sc 3.4 per nm² at 3.43–3.67 Å", "structure": {"cell_A": [[-7.713, 7.713, 0.0], [-3.856, -11.569, 0.0], [0.0, 0.0, 38.4]], "symbols": "Sc Se Sc Se Sc Se Sc Se Sc Se Sc Se Sc Se Sc Se Sc Se Sc Se Sc Se Sc Se Sc Se Sc Se Sc Se Sc Se Sc Se Sc Se Sc Se Sc Se Sc Se Sc Se Sc Se Sc Se Sc Se Sc Se Sc Se Sc Se Sc Se Sc Se Sc Se Sc Se Sc Se Sc Se Sc Se Sc Se Sc Se Sc Se Sc Se Sc Se Cu La Cu Cu La Cu Cu La Cu Cu La Cu Cu La Cu Cu La Cu Cu La Cu Cu La Cu Cu La Cu Cu La Cu Cu La Cu Cu La Cu Cu La Cu Cu La Cu Cu La Cu Cu La Cu Cu La Cu Cu La Cu Cu La Cu Cu La Cu Cu La Cu Cu La Cu Cu La Cu Cu La Cu Cu La Cu", "substrate_atoms": 80, "positions_from_the_learned_potential_A": [[-7.71, -3.87, 7.47], [-5.79, -1.94, 7.12], [-5.79, -1.94, 9.9], [-7.72, -3.87, 10.04], [-7.71, -3.86, 12.69], [-5.78, -1.93, 12.69], [-5.78, -1.92, 15.45], [-7.7, -3.86, 15.35], [-7.67, -3.97, 17.97], [-5.9, -1.85, 18.19], [-7.71, -0.01, 7.47], [-5.79, 1.92, 7.12], [-5.79, 1.92, 9.9], [-7.72, -0.01, 10.04], [-7.71, 0.0, 12.69], [-5.78, 1.93, 12.69], [-5.75, 1.91, 15.4], [-7.72, 0.01, 15.46], [-7.8, 0.21, 18.27], [-5.64, 1.81, 18.11], [-7.71, 3.85, 7.47], [-5.79, 5.77, 7.12], [-5.79, 5.77, 9.9], [-7.72, 3.85, 10.04], [-7.71, 3.86, 12.69], [-5.78, 5.78, 12.69], [-9.66, -5.76, 15.37], [-7.69, 3.84, 15.34], [-7.6, 3.77, 17.97], [-5.9, 5.9, 18.01], [-3.86, -7.72, 7.47], [-9.64, 1.92, 7.12], [-9.64, 1.92, 9.9], [-3.86, -7.72, 10.04], [-3.86, -7.71, 12.69], [-1.93, -5.78, 12.69], [-1.95, -5.77, 15.38], [-3.85, -7.72, 15.35], [-3.72, -7.77, 17.97], [-2.02, -5.66, 18.03], [-3.86, -3.87, 7.47], [-1.93, -1.94, 7.12], [-1.93, -1.94, 9.9], [-3.86, -3.87, 10.04], [-3.86, -3.86, 12.69], [-1.93, -1.93, 12.69], [-1.9, -1.95, 15.5], [-3.87, -3.84, 15.38], [-3.98, -3.77, 18.03], [-1.78, -2.07, 18.24], [-3.86, -0.01, 7.47], [-1.93, 1.92, 7.12], [-1.93, 1.92, 9.9], [-3.86, -0.01, 10.04], [-3.86, 0.0, 12.69], [-1.93, 1.93, 12.69], [-5.79, -9.63, 15.46], [-3.83, -0.02, 15.39], [-3.64, -0.21, 18.06], [-5.87, -9.51, 18.23], [-3.86, 3.85, 7.47], [-5.79, -5.79, 7.12], [-5.79, -5.8, 9.9], [-3.86, 3.85, 10.04], [-3.86, 3.86, 12.69], [-5.78, -5.78, 12.69], [-5.77, -5.79, 15.44], [-7.72, -7.7, 15.47], [-4.07, 3.99, 18.32], [-5.74, -5.88, 18.18], [-7.71, 7.7, 7.47], [-9.64, -1.94, 7.12], [-9.64, -1.94, 9.9], [-7.72, 7.7, 10.04], [0.0, 0.0, 12.69], [-9.64, -1.93, 12.69], [-9.63, -1.93, 15.45], [-3.87, -11.54, 15.37], [-3.95, -11.44, 18.01], [-9.53, -1.96, 18.2], [-2.39, -1.3, 31.28], [-6.98, 6.38, 31.09], [-1.5, 0.9, 30.66], [-2.88, 2.28, 29.06], [-2.78, -0.9, 28.47], [-7.35, 6.75, 28.16], [-0.88, 0.28, 26.39], [-8.51, 4.83, 25.96], [-3.03, -0.65, 25.52], [-4.35, 0.67, 23.9], [-1.17, 0.54, 23.33], [-1.14, -2.54, 22.91], [-2.38, -1.32, 21.07], [-2.11, -4.63, 20.9], [-1.45, 0.77, 20.35], [-4.7, 4.1, 31.28], [-5.43, -7.51, 31.09], [-7.67, -5.27, 30.66], [-9.05, -3.89, 29.06], [-5.1, 4.5, 28.47], [-5.8, -7.13, 28.16], [-7.05, -5.89, 26.39], [-3.11, 2.51, 25.96], [-5.34, 4.75, 25.52], [-6.66, 6.05, 23.87], [-7.34, -5.57, 23.39], [-3.43, 2.85, 23.02], [-4.54, 4.02, 21.08], [-4.64, 0.99, 21.01], [-7.49, -5.37, 20.38], [-10.87, -2.07, 31.28], [-7.75, -2.11, 31.09], [-9.99, 0.13, 30.66], [-3.65, -6.2, 29.06], [-3.56, -9.38, 28.47], [-8.12, -1.73, 28.16], [-9.36, -0.49, 26.39], [-9.28, -3.66, 25.96], [-3.8, -9.14, 25.52], [-5.11, -7.81, 23.88], [-9.68, -0.21, 23.36], [-9.61, -3.35, 22.95], [-10.88, -2.22, 21.1], [-6.75, 6.11, 20.92], [-9.91, -0.05, 20.36], [-5.47, -4.39, 31.28], [-2.35, -4.42, 31.09], [-4.59, -2.19, 30.66], [-5.96, -0.8, 29.06], [-5.87, -3.98, 28.47], [-2.72, -4.04, 28.16], [-3.96, -2.81, 26.39], [-3.88, -5.97, 25.96], [-6.12, -3.74, 25.52], [-7.44, -2.42, 23.87], [-4.24, -2.52, 23.32], [-4.19, -5.65, 22.94], [-5.3, -4.38, 21.07], [-5.37, -7.63, 20.97], [-4.49, -2.2, 20.31], [-7.79, 1.01, 31.28], [-4.66, 0.98, 31.09], [-6.9, 3.21, 30.66], [-8.28, 4.6, 29.06], [-8.18, 1.42, 28.47], [-5.03, 1.36, 28.16], [-6.28, 2.59, 26.39], [-6.2, -0.57, 25.96], [-8.43, 1.66, 25.52], [-2.03, -4.73, 23.86], [-6.59, 2.89, 23.41], [-6.52, -0.26, 22.98], [-7.72, 0.84, 21.05], [-7.64, -2.22, 20.93], [-6.74, 3.05, 20.39]], "relaxed_positions_A": [[-7.71, -3.87, 7.47], [-5.79, -1.94, 7.12], [-5.79, -1.94, 9.9], [-7.72, -3.87, 10.04], [-7.71, -3.86, 12.69], [-5.78, -1.93, 12.69], [-5.78, -1.93, 15.52], [-7.69, -3.86, 15.35], [-7.66, -3.96, 17.96], [-5.88, -1.87, 18.27], [-7.71, -0.01, 7.47], [-5.79, 1.92, 7.12], [-5.79, 1.92, 9.9], [-7.72, -0.01, 10.04], [-7.71, 0.0, 12.69], [-5.78, 1.93, 12.69], [-5.75, 1.9, 15.48], [-7.71, 0.0, 15.45], [-7.78, 0.19, 18.22], [-5.66, 1.82, 18.2], [-7.71, 3.85, 7.47], [-5.79, 5.77, 7.12], [-5.79, 5.77, 9.9], [-7.72, 3.85, 10.04], [-7.71, 3.86, 12.69], [-5.78, 5.78, 12.69], [-9.64, -5.76, 15.42], [-7.69, 3.84, 15.34], [-7.63, 3.79, 17.96], [-5.89, 5.88, 18.07], [-3.86, -7.72, 7.47], [-9.64, 1.92, 7.12], [-9.64, 1.92, 9.9], [-3.86, -7.72, 10.04], [-3.86, -7.71, 12.69], [-1.93, -5.78, 12.69], [-1.95, -5.77, 15.44], [-3.85, -7.73, 15.35], [-3.73, -7.78, 17.97], [-2.01, -5.69, 18.1], [-3.86, -3.87, 7.47], [-1.93, -1.94, 7.12], [-1.93, -1.94, 9.9], [-3.86, -3.87, 10.04], [-3.86, -3.86, 12.69], [-1.93, -1.93, 12.69], [-1.93, -1.94, 15.53], [-3.87, -3.86, 15.37], [-3.97, -3.8, 18.01], [-1.81, -2.06, 18.28], [-3.86, -0.01, 7.47], [-1.93, 1.92, 7.12], [-1.93, 1.92, 9.9], [-3.86, -0.01, 10.04], [-3.86, 0.0, 12.69], [-1.93, 1.93, 12.69], [-5.78, -9.65, 15.55], [-3.84, -0.01, 15.39], [-3.66, -0.19, 18.04], [-5.85, -9.53, 18.31], [-3.86, 3.85, 7.47], [-5.79, -5.79, 7.12], [-5.79, -5.8, 9.9], [-3.86, 3.85, 10.04], [-3.86, 3.86, 12.69], [-5.78, -5.78, 12.69], [-5.77, -5.81, 15.5], [-7.71, -7.71, 15.46], [-4.04, 3.96, 18.28], [-5.73, -5.88, 18.25], [-7.71, 7.7, 7.47], [-9.64, -1.94, 7.12], [-9.64, -1.94, 9.9], [-7.72, 7.7, 10.04], [0.0, 0.0, 12.69], [-9.64, -1.93, 12.69], [-9.62, -1.94, 15.5], [-3.86, -11.56, 15.36], [-3.93, -11.46, 17.99], [-9.54, -1.98, 18.26], [-2.46, -1.25, 31.4], [-7.05, 6.43, 31.2], [-1.57, 0.96, 30.78], [-2.95, 2.34, 29.18], [-2.85, -0.84, 28.59], [-7.42, 6.81, 28.27], [-0.95, 0.33, 26.5], [-8.58, 4.88, 26.07], [-3.1, -0.6, 25.64], [-4.4, 0.69, 24.0], [-1.18, 0.56, 23.42], [-1.15, -2.54, 23.02], [-2.38, -1.32, 21.2], [-2.11, -4.6, 20.97], [-1.44, 0.72, 20.39], [-4.77, 4.15, 31.4], [-5.5, -7.45, 31.2], [-7.74, -5.21, 30.78], [-9.12, -3.83, 29.18], [-5.17, 4.56, 28.59], [-5.87, -7.07, 28.27], [-7.12, -5.84, 26.5], [-3.18, 2.57, 26.07], [-5.42, 4.8, 25.64], [-6.68, 6.07, 23.94], [-7.35, -5.54, 23.43], [-3.44, 2.86, 23.1], [-4.55, 4.01, 21.17], [-4.64, 0.97, 21.11], [-7.48, -5.39, 20.38], [-10.94, -2.02, 31.4], [-7.82, -2.05, 31.2], [-10.06, 0.18, 30.78], [-3.72, -6.14, 29.18], [-3.63, -9.33, 28.59], [-8.19, -1.67, 28.27], [-9.43, -0.44, 26.5], [-9.35, -3.6, 26.07], [-3.87, -9.08, 25.64], [-5.14, -7.77, 23.97], [-9.72, -0.2, 23.41], [-9.64, -3.34, 23.02], [-10.88, -2.23, 21.14], [-6.75, 6.11, 20.97], [-9.88, -0.07, 20.37], [-5.54, -4.33, 31.4], [-2.42, -4.36, 31.2], [-4.66, -2.13, 30.78], [-6.03, -0.74, 29.18], [-5.94, -3.93, 28.59], [-2.79, -3.99, 28.27], [-4.03, -2.75, 26.5], [-3.95, -5.92, 26.07], [-6.19, -3.68, 25.64], [-7.49, -2.41, 23.96], [-4.26, -2.5, 23.39], [-4.21, -5.62, 23.01], [-5.3, -4.38, 21.11], [-5.37, -7.62, 21.02], [-4.44, -2.22, 20.35], [-7.86, 1.07, 31.4], [-4.73, 1.04, 31.2], [-6.97, 3.27, 30.78], [-8.35, 4.65, 29.18], [-8.25, 1.47, 28.59], [-5.1, 1.41, 28.27], [-6.35, 2.65, 26.5], [-6.27, -0.52, 26.07], [-8.5, 1.72, 25.64], [-2.05, -4.72, 23.94], [-6.62, 2.91, 23.48], [-6.55, -0.26, 23.08], [-7.73, 0.85, 21.15], [-7.63, -2.22, 20.99], [-6.74, 3.05, 20.42]], "largest_force_eV_per_A": 0.017}, "run_times": ["structure search with the learned potential PET-MAD and D3 (155 atoms): 139 s on 16 vCPUs (AMD EPYC).", "r²SCAN+rVV10 relaxation of a slab in our DFT code, 3 runs (75 to 155 atoms): 55 to 587 s each on 16 vCPUs (AMD EPYC, Intel Xeon).", "r²SCAN+rVV10 single point of a slab in our DFT code (155 atoms): 328 s on 60 vCPUs (AMD EPYC).", "r²SCAN+rVV10 single point of a slab in our DFT code, 2 runs (75 to 80 atoms): 55 to 146 s each on 16 vCPUs (AMD EPYC, Intel Xeon)."]}